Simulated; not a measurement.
{"formula": "Y4ZrCu5", "space_group": "P4/mmm", "property": "orbital make-up of the electronic states", "method": {"name": "r²SCAN, with Löwdin's projections of the states", "program": "our DFT code", "known_error": "In our tests on 61 crystals, our DFT code and VASP agreed within 0.05 eV on a centre and 1 point on a share nine times in ten, but another choice of orbitals often changes a share by 10 to 60% of itself, and typically moves a centre by 0.1 eV, or by 0.3 for an early metal's d and 0.7 for a metal's p."}, "notes": ["Our DFT code projects the states on free atoms' orbitals, made orthogonal by Löwdin's method, and our own script averages over energy, so counts and shares are approximate.", "A shell's centre is the mean energy of the middle 80% of its filled states, over all its element's atoms, and its marks are the means around their 10% and 90% points. Its count includes its share of the bonds, so a formally empty shell has one too.", "Energies are from the Fermi level, and states are counted down to −12 eV, or −17 for Y 4d and Zr 4d. A shell may have gaps between its marks, so its centre is a mean and needn't be a level. Weight in a distant band can pull a mark far out, and the centre too.", "Densities of states are of both spins, and are converged to about 5%, except beside narrow peaks and in dips. Those at the Fermi level are averaged over about 0.1 eV, so beside a steep edge they take in its tail.", "The rest of the states lies in shells that aren't named, such as most elements' outer s, or in no orbital, as between the atoms. Most metals' empty p shells aren't projected on, so their neighbours' counts and shares take in part of that weight.", "The d shell of Y is wide enough to take in part of the neighbours' states, so its weight in the filled states and at the Fermi level can be too high."], "caution": "The crystal's structure or ground state is in some doubt; see the notes after the results.", "structure": {"cell": {"a": 3.417, "c": 17.169}, "sites": [["Y", "2g", 0, 0, 0.1941], ["Y", "2g", 0, 0, 0.398], ["Zr", "1a", 0, 0, 0], ["Cu", "1d", 0.5, 0.5, 0.5], ["Cu", "2h", 0.5, 0.5, 0.0828], ["Cu", "2h", 0.5, 0.5, 0.2964]], "relaxed_in": "r²SCAN", "starting_structure": "a calculated one from the Alexandria database"}, "values": {"filled_shells": {"Y 4d": {"electrons_per_atom": 2.3, "centre_eV": -1.99, "lower_mark_eV": -4.1, "upper_mark_eV": -0.3}, "Zr 4d": {"electrons_per_atom": 3.2, "centre_eV": -2.0, "lower_mark_eV": -4.3, "upper_mark_eV": -0.2}, "Cu 3d": {"electrons_per_atom": 9.7, "centre_eV": -3.22, "lower_mark_eV": -3.7, "upper_mark_eV": -2.7}}, "states_at_the_fermi_level_per_eV_per_atom": 0.65, "mean_states_per_eV_per_atom_in_ranges_from_the_fermi_level": {"−1.5 to 0 eV": 0.63, "−0.3 to 0 eV": 0.69, "0 to 0.3 eV": 0.63, "0 to 1.5 eV": 0.75}, "shares_at_the_fermi_level_percent": {"Y 4d": 48, "Zr 4d": 22, "Cu 3d": 9, "the rest": 21}, "states_at_the_fermi_level_per_eV_per_atom_of_its_element": {"Y 4d": 0.78, "Zr 4d": 1.43, "Cu 3d": 0.12}}, "ground_state": {"method": "r²SCAN", "program": "our DFT code", "energy_above_hull_meV_per_atom": 39, "magnetic_order": "ferromagnetic", "kind_of_order_is_decided_in_this_method": false}, "notes_on_the_results": {"notes": ["Within 1.5 eV of the Fermi level the density of states, per eV and atom and averaged over about 0.1 eV, is highest (1.40) at +0.65 eV. It stays above half of that from +0.28 to +0.88 eV. Within 1.5 eV of the Fermi level it is lowest (0.36) at +1.10 eV.", "The remaining notes are on the crystal's structure and ground state.", "The magnetic order is undecided, since the lowest states are too close to rank with confidence. DFT often gives a metal weak moments that the real one lacks, so this one's may not be real."]}, "run_times": {"this_property": ["Our DFT code, r²SCAN single point with density of states, 2 runs (10 atoms, 1,444-point k-mesh for the density of states, spin-polarised): 59 s (300 k-points) and 2.3 min (1,024 k-points) on 16 vCPUs."]}}